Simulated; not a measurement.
{"formula": "MnFe2", "space_group": "C2/m", "property": "electric field gradients and quadrupole couplings", "method": {"name": "r²SCAN", "program": "dft", "known_error": "In our tests on 74 crystals, none a known magnet or with a U, 83 quadrupole couplings lay typically 10% from the measured ones, but small ones can be far off, and in four salts with nearly degenerate d orbitals Fe's Mössbauer splittings were mostly 1.6 to 3 times too large."}, "notes": ["The gradients are for atoms at rest. Vzz is the tensor's principal value of largest size. A coupling is the size of eQVzz/h, for the isotope's tabulated quadrupole moment Q (Stone, IAEA, INDC(NDS)-0833, 2021). A site's number counts its element's sites in the structure's order.", "The gradients are those of the magnetic state, whose order, uneven filling of the orbitals or slight distortion can give a site a gradient or an asymmetry that the structure's symmetry forbids. Where it makes a site's atoms differ, the largest is given. An NQR line leaves out the hyperfine field of that order, which would split it.", "The remaining notes are on the crystal's structure and ground state.", "r²SCAN puts the magnetic metals Cr, Fe and Co too low in energy beside many of their compounds, so one that has been made can seem unstable, most of all where that element is among its competing phases.", "r²SCAN can give a metal moments that are too large, or that the real one lacks, and can choose the wrong order.", "r²SCAN's large moments on Mn made several metals' volumes over 5% too large in our tests."], "caution": "Some of these results are doubtful; see the notes after them.", "structure": {"cell": {"a": 9.066, "b": 2.895, "c": 5.962, "beta": 109.28}, "sites": [["Mn", "4i", 0.3284, 0, 0.168], ["Fe", "2a", 0, 0, 0], ["Fe", "2c", 0, 0, 0.5], ["Fe", "4i", 0.3443, 0, 0.6688]], "relaxed_in": "r²SCAN", "starting_structure": "a calculated one from the Alexandria database"}, "values": {"sites": {"Mn": {"Vzz_1e21_V_per_m2": -0.57, "asymmetry": 0.95, "Vzz_axis": "at 44° to its shortest bond (to Mn)", "isotope": "55Mn", "quadrupole_coupling_size_MHz": 4.54, "highest_NQR_line_MHz": 1.21}, "Fe1": {"Vzz_1e21_V_per_m2": 2.48, "asymmetry": 0.79}, "Fe2": {"Vzz_1e21_V_per_m2": 2.31, "asymmetry": 0.5}, "Fe3": {"Vzz_1e21_V_per_m2": 1.15, "asymmetry": 0.28}}}, "ground_state": {"method": "r²SCAN", "program": "dft", "energy_above_hull_meV_per_atom": 98, "magnetic_order": "antiferromagnetic"}, "notes_on_the_results": {"notes": ["By Löwdin's projections, Mn's d orbitals hold 5.72 electrons, and dxy + dx²−y² − (dxz + dyz)/2 − dz² is +0.03, with z along the axis of Vzz. These counts move charge from anions to cations, so they compare only between sites with like neighbours, and to about 0.03 electron. A positive imbalance makes Vzz more positive, but uneven p orbitals, which aren't counted, often outweigh it.", "At Fe1, Fe2 and Fe3, a coarser mesh of k-points may change the gradient by up to a quarter, or by 0.04 × 10²¹ V/m² where it is small.", "Where the asymmetry is near 1, Vzz's sign and axis say little.", "The remaining notes are on the crystal's structure and ground state.", "The crystal's relaxation moved far from the starting structure.", "The crystal's relaxation began in space group Cm with 6 atoms in the primitive cell, and ended within 0.03 Å of the higher symmetry of space group C2/m."]}, "run_times": {"this_property": ["r²SCAN single point with electric field gradients, 2 runs (12 atoms, spin-polarised): 54 s (594 k-points) and 2.3 min (1,188 k-points) on 16 vCPUs (AMD EPYC).", "r²SCAN single point (12 atoms, 576 k-points, spin-polarised): 79 s on 16 vCPUs (AMD EPYC).", "Together these used 73 vCPU-minutes."]}}